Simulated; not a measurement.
{"formula": "FeNiRh4Al2", "space_group": "P4/mmm", "property": "Bader charges", "method": {"name": "r²SCAN, with Bader's analysis of the density", "program": "our DFT code", "known_error": "In our tests on over 100 crystals, our DFT code's and VASP's mean charges of an element differed by 0.01 e in the median, and by about 0.3 e at most, in perchlorates, where our DFT code's match a calculation with all the electrons."}, "notes": ["A Bader charge is not an oxidation state: in a salt it's usually smaller, and in an alloy it also counts how the atoms share the space.", "Our own script averages the atoms' charges, and gives any maximum of the density on a bond between two like atoms of a non-metal or metalloid to those atoms.", "Electrons between the atoms, as in an electride, count as an atom's unless the density has a maximum there.", "The remaining notes are on the crystal's structure and ground state.", "r²SCAN can give a metal moments that are too large, or that the real one lacks, and can choose the wrong order."], "structure": {"cell": {"a": 4.195, "c": 5.949}, "sites": [["Fe", "1a", 0, 0, 0], ["Ni", "1d", 0.5, 0.5, 0.5], ["Rh", "4i", 0, 0.5, 0.2489], ["Al", "1b", 0, 0, 0.5], ["Al", "1c", 0.5, 0.5, 0]], "relaxed_in": "r²SCAN", "starting_structure": "a calculated one from the Open Quantum Materials Database"}, "values": {"mean_charges_e": {"Fe": 0.75, "Ni": 0.23, "Rh": -1.24, "Al": 2.0}, "mean_basin_volumes_Å3": {"Fe": 9.8, "Ni": 10.5, "Rh": 18.4, "Al": 5.3}}, "ground_state": {"method": "r²SCAN", "program": "our DFT code", "energy_above_hull_meV_per_atom": 0, "magnetic_order": "ferromagnetic"}, "run_times": {"this_property": ["Our DFT code, r²SCAN single point with Bader charges (8 atoms, 810 k-points, spin-polarised): 74 s on 4 vCPUs (AMD EPYC)."]}}